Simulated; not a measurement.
{"film": "amorphous Si₃N₄", "gas": "Kr", "method": "Plane-wave PAW DFT in VASP 6.6.1, at Γ, in fixed periodic cells with one neutral molecule or atom of the gas. The learned potential PET-MAD-S 1.6, with D3, proposed the sites and paths, and chose the optimiser's steps. Any structure here was then relaxed on r²SCAN+rVV10's own forces, with a cutoff of 400 eV and VASP's standard PAW datasets for most non-metals. Those settings also gave the vibrations, and leave multiple bonds such as N₂'s about 1% too long. Energies are single points at those structures, with more accurate datasets and a cutoff of 600 eV, in r²SCAN+rVV10, rev-vdW-DF2, PBE0-D3(BJ) and r²SCAN. The last lacks long-range dispersion, and any of them may prefer another site or path than the first's. Spin is assumed to be absent. Energies have no zero-point or thermal term, unless they say so.", "cells": "The film is modelled by 6 periodic cells, with no surface, which were chosen from 32 for a low energy, a wide gap and few dangling bonds. First learned NEP potentials quenched them from the melt at a median of about 20 K/ps and a chosen density, with springs against gas molecules, and the learned PET-MAD-S 1.6 annealed those. r²SCAN, in an earlier build of our DFT code, then aged each by keeping whichever of over 100 local disturbances lowered it, and r²SCAN+rVV10 relaxed it to zero stress. This case tried 5 of them, with their atoms relaxed again in VASP.", "check_against_measurements": "This case has no verdict of its own. r²SCAN+rVV10's medians, with zero-point energy, were compared with measurements by marks that were set beforehand. For He, Ne, H₂, O₂, Ar and N₂ in plain, melt-quenched amorphous SiO₂ they're 0.07 eV from silica glass's heats of solution on average, and five bind too strongly. That passes the mark of 0.1 eV, but is 64% of their mean size, so it shows little more than that they're small. SiO₂ of ordinary density that was built by bond switching does the same.", "known_errors": "These are in r²SCAN+rVV10, with percentages of the values' mean size. A case's cells scatter by 0.12 eV (33%) on average, as a standard deviation, so a median of five is itself rough. In cells of 22 films, nearly all of light elements, eight k-points, relaxing at the final settings, or single points in a second code (our DFT code) each moved the value by at most 0.006 eV (under 2%) on average, as did eight copies of the cell with one molecule, in the learned potential. A harder search from another seed found a site more than 0.05 eV lower in 1 of 30 cells, by 0.38 eV (57% of that one).", "film_alone": {"atoms_in_a_cell": {"N": 64, "Si": 48}, "density_g_per_cm3": 3.08, "median_gap_at_Γ_eV": {"r²SCAN+rVV10": 3.24, "rev-vdW-DF2": 2.81, "PBE0-D3(BJ)": 4.89, "r²SCAN": 3.26}}, "definitions": "A cell's energy of solution is that of moving one molecule or atom from the vacuum to the lowest site found in that cell, and is negative where it binds. The gas has to stay whole, with no new covalent bond, though it may bind to a metal's ion, and H₂O, NH₃, HF and H₂ to any cation. The potential relaxed it from dozens of starts in each cell, and r²SCAN+rVV10 from the lowest few of those. A real film also has rare sites that cells so small lack, which could hold the first of a gas more tightly. The gas's vibrations are harmonic, with the film held. One whose force constant is negative or under 0.05 eV/Å² is listed as soft, and is raised to that wherever it's used. The film's strain energy is that of its atoms as they stand, with the gas taken away, minus the relaxed film's. Two of the film's atoms count as bonded up to 0.33 Å beyond their covalent radii's sum, but not a metal to a metal, Si or Ge, nor two cations that only share an edge. A bond is listed as broken or made only if their distance also changes by more than 0.5 Å.", "cells_with_a_value": 5, "median_energy_of_solution_eV": {"r²SCAN+rVV10": 1.86, "rev-vdW-DF2": 1.88, "PBE0-D3(BJ)": 1.61, "r²SCAN": 2.26}, "methods_with_dispersion_agree": {"on_the_sign": true, "spread_eV": 0.27, "as_a_percent_of_r²SCAN+rVV10's": 15}, "r²SCAN+rVV10's_median_with_the_gas's_zero-point_energy_eV": 1.89, "by_cell": {"cell 1": {"energy_above_the_free_gas_eV": {"r²SCAN+rVV10": 1.63, "rev-vdW-DF2": 1.63, "PBE0-D3(BJ)": 1.4, "r²SCAN": 2.03}, "r²SCAN+rVV10": {"zero-point_energy_above_the_free_gas's_eV": 0.03, "gas's_wavenumbers_per_cm": [90, 160, 190], "nearest_contacts_Å": "Kr···Si 2.77, Kr···N 2.80, Kr···N 2.82, Kr···N 2.90, Kr···N 2.92, Kr···N 2.93", "gas's_Bader_charge": -0.01, "from_its_centre_to_the_untouched_film's_nearest_atom_Å": 2.68, "film's_largest_move_Å": "N 0.14", "film's_strain_energy_eV": 0.26, "film's_bonds_changed": "none", "film's_atoms_within_4_Å_of_that_centre": "Si -2.25 1.60 -0.09; N -1.15 2.29 -1.13; N -1.37 -2.26 -0.97; N 1.93 1.89 -1.06; N 2.53 -1.32 0.62; N 0.85 2.36 1.51; N 0.12 -2.44 1.65; N 1.15 -0.15 2.82; N -3.06 0.03 -0.41; Si 1.59 -1.65 2.08; Si -0.19 -3.11 0.08; N -0.07 0.82 -3.02; Si -2.73 -1.71 -0.01; Si 1.52 1.39 -2.68; N -2.56 -1.53 1.70; Si 1.58 3.11 0.13; Si 1.86 1.41 2.61; N -2.12 2.45 1.41; Si -0.69 2.60 2.36; Si -1.40 1.91 -2.81; N 1.29 -3.39 -0.74; Si 2.76 -2.40 -0.71; Si -1.34 -2.39 2.60; Si -0.10 0.00 3.95; N -1.05 1.40 3.56"}}, "cell 2": {"energy_above_the_free_gas_eV": {"r²SCAN+rVV10": 3.59, "rev-vdW-DF2": 3.5, "PBE0-D3(BJ)": 3.23, "r²SCAN": 3.99}, "r²SCAN+rVV10": {"zero-point_energy_above_the_free_gas's_eV": 0.03, "gas's_wavenumbers_per_cm": [130, 180, 230], "nearest_contacts_Å": "Kr···N 2.58, Kr···N 2.69, Kr···N 2.76, Kr···Si 2.79, Kr···N 2.83, Kr···N 2.84", "gas's_Bader_charge": -0.02, "from_its_centre_to_the_untouched_film's_nearest_atom_Å": 2.24, "film's_largest_move_Å": "N 0.36", "film's_strain_energy_eV": 0.73, "film's_bonds_changed": "none", "film's_atoms_within_4_Å_of_that_centre": "N -1.99 0.59 1.53; N -1.22 -1.44 -1.92; N 0.20 1.49 -2.32; Si 2.49 1.22 0.29; N 1.77 -2.02 -0.91; N 2.55 0.39 -1.17; Si 0.42 -1.96 -2.02; Si -1.67 -1.01 2.09; N 1.39 2.55 0.06; N -0.09 -0.97 2.78; N 2.32 0.27 1.82; N -1.78 -2.28 0.87; Si 1.58 0.56 -2.55; Si 0.97 0.41 2.93; N 0.29 1.92 2.51; Si -2.38 -2.08 -0.79; Si -3.20 0.64 0.31; Si 0.53 2.93 -1.41; Si -1.46 1.97 2.46; Si 3.21 -1.16 -1.04; N 1.09 -0.96 -3.27; N -1.05 3.43 -0.94; N -3.21 1.66 -1.00; N -3.63 -0.94 -0.42; Si 1.24 3.16 1.69; Si 3.27 -1.16 1.96"}}, "cell 3": {"energy_above_the_free_gas_eV": {"r²SCAN+rVV10": 1.86, "rev-vdW-DF2": 1.88, "PBE0-D3(BJ)": 1.61, "r²SCAN": 2.26}, "r²SCAN+rVV10": {"zero-point_energy_above_the_free_gas's_eV": 0.03, "gas's_wavenumbers_per_cm": [110, 170, 190], "nearest_contacts_Å": "Kr···N 2.70, Kr···Si 2.78, Kr···N 2.79, Kr···N 2.86, Kr···N 2.88, Kr···N 2.94", "gas's_Bader_charge": -0.01, "from_its_centre_to_the_untouched_film's_nearest_atom_Å": 2.53, "film's_largest_move_Å": "N 0.18", "film's_strain_energy_eV": 0.32, "film's_bonds_changed": "none", "film's_atoms_within_4_Å_of_that_centre": "N -0.66 -1.07 -2.39; Si 0.56 0.12 -2.72; N -0.77 -0.87 2.54; N 1.53 -2.10 1.21; N 0.89 2.73 0.14; N 1.93 0.81 -2.07; Si 2.23 1.83 0.82; Si 0.17 0.66 2.93; N -2.29 -1.93 -0.29; Si -0.60 2.93 0.99; Si 0.22 -2.26 2.18; N -0.84 1.92 2.37; N 1.82 1.08 2.36; N -1.91 2.54 -0.14; N -3.02 0.28 1.04; N 3.22 0.59 0.09; Si -3.33 -0.71 -0.38; N -0.78 1.36 -3.15; Si -1.92 -0.12 -2.98; Si -2.52 -0.61 2.45; Si -1.68 2.69 -1.85; Si 3.42 0.14 -1.55; Si -0.10 -2.69 -2.65; N -3.26 0.24 -1.96; Si -1.70 -3.41 -0.31; N 1.50 -2.82 -2.17; Si -3.23 1.98 0.84; N -0.62 -3.74 1.27"}}, "cell 4": {"energy_above_the_free_gas_eV": {"r²SCAN+rVV10": 1.67, "rev-vdW-DF2": 1.66, "PBE0-D3(BJ)": 1.47, "r²SCAN": 2.08}, "r²SCAN+rVV10": {"zero-point_energy_above_the_free_gas's_eV": 0.03, "gas's_wavenumbers_per_cm": [130, 140, 180], "nearest_contacts_Å": "Kr···N 2.82, Kr···N 2.87, Kr···N 2.89, Kr···N 2.92, Kr···N 2.94, Kr···Si 2.99", "gas's_Bader_charge": -0.02, "from_its_centre_to_the_untouched_film's_nearest_atom_Å": 2.64, "film's_largest_move_Å": "N 0.24", "film's_strain_energy_eV": 0.28, "film's_bonds_changed": "none", "film's_atoms_within_4_Å_of_that_centre": "N -2.45 1.00 1.00; N 1.54 1.95 -1.43; N 1.22 -0.51 2.57; N 0.02 -2.58 -1.38; N 2.39 -1.70 0.16; Si -1.44 2.40 1.07; N -1.91 -0.84 -2.15; Si 1.64 -1.93 1.68; Si 1.65 -2.18 -1.34; N -0.08 2.21 2.11; N -0.94 2.94 -0.46; Si -0.03 2.53 -1.91; Si 0.06 0.76 3.13; N 1.86 -0.95 -2.48; N -2.23 -2.40 0.18; Si -0.70 -3.23 0.02; Si 2.48 0.68 -2.19; N 0.31 -3.07 1.45; Si -0.72 -1.88 -2.81; Si -2.18 0.71 -2.76; Si -3.08 -1.66 -1.17; N 3.07 1.86 0.87; N -0.86 1.75 -3.15; Si 2.29 2.98 -0.22; Si -2.86 0.05 2.48; Si -3.62 1.06 -0.33; N -1.47 -0.06 3.57"}}, "cell 5": {"energy_above_the_free_gas_eV": {"r²SCAN+rVV10": 2.16, "rev-vdW-DF2": 2.19, "PBE0-D3(BJ)": 1.88, "r²SCAN": 2.54}, "r²SCAN+rVV10": {"zero-point_energy_above_the_free_gas's_eV": 0.03, "gas's_wavenumbers_per_cm": [100, 140, 200], "nearest_contacts_Å": "Kr···N 2.60, Kr···N 2.72, Kr···Si 2.80, Kr···N 2.88, Kr···N 2.96, Kr···N 2.99", "gas's_Bader_charge": -0.01, "from_its_centre_to_the_untouched_film's_nearest_atom_Å": 2.33, "film's_largest_move_Å": "N 0.27", "film's_strain_energy_eV": 0.53, "film's_bonds_changed": "none", "film's_atoms_within_4_Å_of_that_centre": "N 1.75 -0.25 -1.91; N -2.26 1.52 0.09; Si -2.79 -0.16 -0.15; N -0.28 -0.69 2.79; N -0.85 -2.69 0.90; N 1.55 -2.00 1.58; Si -1.20 2.49 1.16; Si -1.56 -1.71 2.07; N 2.46 1.92 -0.16; N -2.34 -1.72 -1.15; N 0.43 2.45 2.00; Si 3.04 0.43 -1.02; Si 2.09 1.92 1.59; N -2.82 -0.70 1.52; Si 1.11 0.76 -3.10; N -0.52 0.26 -3.37; Si 1.64 -0.94 2.90; Si 1.62 -1.94 -2.38; Si 2.67 -2.36 0.37; Si -1.48 -3.23 -0.62; N 2.57 0.49 2.52; N 3.60 -0.95 -0.09; Si 0.48 -3.35 1.71; N 1.99 -3.07 -1.09; N 0.10 -2.33 -3.14; N 0.52 2.39 -3.14"}}}, "run_times": ["r²SCAN+rVV10 relaxation and vibrations of the free gas, in VASP (1 atoms): 47 s on 16 vCPUs (AMD EPYC).", "single points in r²SCAN+rVV10, then rev-vdW-DF2, then r²SCAN, then PBE0-D3(BJ), in VASP, 16 runs (1 to 113 atoms): 177 to 1,857 s each on 16 vCPUs (AMD EPYC, Intel Xeon).", "r²SCAN+rVV10 relaxation of the film alone, in VASP, 11 runs (112 atoms): 123 to 612 s each on 16 vCPUs (AMD EPYC, Intel Xeon).", "the search for sites and paths with the learned potential PET-MAD-S 1.6, 5 runs (113 atoms): 4,613 to 11,484 s each on 16 vCPUs (AMD EPYC, Intel Xeon).", "r²SCAN+rVV10 relaxation of the gas at a site, in VASP, 10 runs (113 atoms): 113 to 176 s each on 16 vCPUs (AMD EPYC, Intel Xeon).", "r²SCAN+rVV10 search for the saddle at a top, in VASP, 56 runs (113 atoms): 269 to 3,444 s each on 16 vCPUs (AMD EPYC, Intel Xeon).", "r²SCAN+rVV10 second search for a saddle, with the electrons converged to 1e-7 eV, in VASP, 3 runs (113 atoms): 862 to 1,343 s each on 16 vCPUs (Intel Xeon).", "r²SCAN+rVV10 relaxations from both sides of the highest top, in VASP, 5 runs (113 atoms): 551 to 1,421 s each on 16 vCPUs (AMD EPYC).", "single points in r²SCAN+rVV10, in VASP, 10 runs (112 atoms): 175 to 486 s each on 16 vCPUs (AMD EPYC, Intel Xeon).", "r²SCAN+rVV10 vibrations of the gas in the held film, in VASP, 10 runs (113 atoms): 278 to 444 s each on 16 vCPUs (AMD EPYC, Intel Xeon)."]}